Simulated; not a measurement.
{"material": "TaN on Ge(111)", "family": "metallic compounds on silicon and germanium", "design": {"semiconductor": "Ge", "face": "(111)", "contact": "TaN"}, "name": "TaN on Ge(111)", "semiconductor": "Ge", "semiconductor_face": "(111)", "contact": "TaN", "contact_structure": "rock salt", "contact_space_group": "Fm-3m", "spin": "none, so any magnetic order is left out", "terminating_element": null, "segregated_element": null, "method": "Periodic cells of alternating semiconductor and contact, each with two interfaces and its own orientation of the contact, which takes the strain. The learned potential PET-MAD chose each cell's endings and arrangement. Our DFT code then relaxed all but the semiconductor's middle in r²SCAN (PAW, 480 eV). A barrier joins r²SCAN's Fermi level to the bulk's HSE06 band edges through the electrostatic potential in that middle, with spin–orbit coupling in the valence edge. It and the interface energy are means of the cell's two interfaces. The interface energy is against the bulk semiconductor and a bulk supercell of the strained contact that is free to distort, at the chemical potentials given, which are in the middle of any range that is left free, and against the pure element for any added atoms. That supercell has the area in which the cell was searched, and is at least 8 Å thick. The interface energy with no reservoir has each cell at the potentials that favour it least, of those that the two crystals allow. A relaxation has settled once its forces are under 0.12 eV/Å and the next step promises under 0.03 eV, or once they are under 0.35 eV/Å and two steps have gained under 0.03 eV.", "check_against_measurements": {"summary": "This method failed its comparison with measurements on such contacts. Against published barriers of 12 compound contacts on Si and Ge, half of them sputtered nitrides and most with one reading, it was 0.30 eV off (root mean square). The difference between two contacts was 0.36 eV off, which is worse than the 0.26 eV of predicting none, and had the right sign in only 7 of 18 pairs that differ by 0.2 eV or more. Three of the nitrides, including the worst miss, had an amorphous layer at the interface, which the calculation lacks, but it fails without them too. SiGe and interface energies are unchecked. So these values are this method's, and aren't known to be a real contact's.", "properties": {}}, "known_limit": "In the comparison with measurements, six of the seven contacts on Ge whose electron barriers were calculated under 0.35 eV measure 0.49 to 0.60 eV. So a low calculated electron barrier on Ge, or a high one for holes, is probably not a real contact's.", "notes": ["every interface is clean and at 0 K; the search lets the outer 3 to 4 Å of each crystal mix, which for a reactive metal can take up most or all of the contact, as that may be only 11 Å thick", "the search is short and can miss the lowest arrangement, and the barriers have no image lowering or band bending", "the k-mesh is shifted to leave out the zone's centre, so states at a band's very edge aren't sampled; a negative barrier means that the Fermi level lies in the band, and its size is rough", "VASP supplied the band edges' small steps from the k-mesh to the true extrema, and the spin–orbit shift"], "caution": "Some of these results are doubtful; see the notes after them.", "electron_barrier_eV": 0.57, "hole_barrier_eV": 0.08, "hse06_band_gap_eV": 0.65, "interface_energy_J_per_m2": 0.84, "interface_energy_with_no_reservoir_J_per_m2": 1.43, "values_are": "means over the cells", "cells_without_a_result": 0, "barrier_standard_error_eV": 0.11, "barrier_standard_error_is": "from these cells' scatter", "chemical_potentials_against_the_elements_eV": {"Ge": 0.0, "Ta": -0.96, "N": -0.96}, "cells": [{"contact_face": "(111)", "contact_strains_percent": [-1.4, -1.4], "area_angstrom2": 97.6, "formula": "Ge112N72Ta60", "electron_barrier_eV": 0.36, "hole_barrier_eV": 0.29, "interface_energy_J_per_m2": 0.93, "k_mesh": [4, 4, 1], "largest_force_eV_per_angstrom": 0.112, "relaxation_settled": true, "thickest_mixed_layer_angstrom": 0.0, "contact_atoms": 132, "contact_atoms_over_3.6_angstrom_from_the_semiconductors": 86, "structure_from_the_learned_potential": {"lattice_angstrom": [[-2.007, 10.427, 0.0], [-8.027, -6.951, 0.0], [-0.636, 4.971, 40.423]], "species": ["N", "N", "N", "N", "N", "N", "N", "N", "N", "N", "N", "N", "Ta", "Ta", "Ta", "Ta", "Ta", "Ta", "Ta", "Ta", "Ta", "Ta", "Ta", "Ta", "N", "N", "N", "N", "N", "N", "N", "N", "N", "N", "N", "N", "Ge", "Ge", "Ge", "Ge", "Ge", "Ge", "Ge", "Ge", "Ge", "Ge", "Ge", "Ge", "Ge", "Ge", "Ge", "Ge", "Ge", "Ge", "Ge", "Ge", "Ge", "Ge", "Ge", "Ge", "Ge", "Ge", "Ge", "Ge", "Ge", "Ge", "Ge", "Ge", "Ge", "Ge", "Ge", "Ge", "Ge", "Ge", "Ge", "Ge", "Ge", "Ge", "Ge", "Ge", "Ge", "Ge", "Ge", "Ge", "Ge", "Ge", "Ge", "Ge", "Ge", "Ge", "Ge", "Ge", "Ge", "Ge", "Ge", "Ge", "Ge", "Ge", "Ge", "Ge", "Ge", "Ge", "Ge", "Ge", "Ge", "Ge", "Ge", "Ge", "Ge", "Ge", "Ge", "Ge", "Ge", "Ge", "Ge", "Ge", "Ge", "Ge", "Ge", "Ge", "Ge", "Ge", "Ge", "Ge", "Ge", "Ge", "Ge", "Ge", "Ge", "Ge", "Ge", "Ge", "Ge", "Ge", "Ge", "Ge", "Ge", "Ge", "Ge", "Ge", "Ge", "Ge", "Ge", "Ge", "Ge", "Ge", "Ge", "Ge", "N", "N", "N", "N", "N", "N", "N", "N", "N", "N", "N", "N", "Ta", "Ta", "Ta", "Ta", "Ta", "Ta", "Ta", "Ta", "Ta", "Ta", "Ta", "Ta", "N", "N", "N", "N", "N", "N", "N", "N", "N", "N", "N", "N", "Ta", "Ta", "Ta", "Ta", "Ta", "Ta", "Ta", "Ta", "Ta", "Ta", "Ta", "Ta", "N", "N", "N", "N", "N", "N", "N", "N", "N", "N", "N", "N", "Ta", "Ta", "Ta", "Ta", "Ta", "Ta", "Ta", "Ta", "Ta", "Ta", "Ta", "Ta", "N", "N", "N", "N", "N", "N", "N", "N", "N", "N", "N", "N", "Ta", "Ta", "Ta", "Ta", "Ta", "Ta", "Ta", "Ta", "Ta", "Ta", "Ta", "Ta"], "cartesian_positions_angstrom": [[-6.188, -3.995, -16.442], [-9.417, 3.425, -16.368], [-6.247, 4.132, -16.443], [-2.152, 7.586, -16.383], [-8.291, -1.658, -16.444], [-4.242, 1.815, -16.388], [-2.274, -0.487, -16.436], [-5.397, -1.197, -16.324], [-5.311, 6.872, -16.264], [-1.406, 2.319, -16.277], [-3.389, 4.611, -16.259], [-7.347, 1.052, -16.269], [-7.643, -5.193, -15.162], [-7.643, 2.924, -15.181], [-6.718, 5.826, -14.957], [-6.77, -2.404, -15.011], [-2.555, 9.208, -14.956], [-4.672, 3.577, -14.89], [-1.618, 4.118, -14.994], [-3.562, 6.442, -14.995], [-8.687, -0.098, -14.909], [-3.621, -1.768, -15.076], [-5.673, 0.57, -15.009], [-2.602, 1.174, -14.913], [-3.975, -0.003, -14.126], [-7.998, 4.61, -14.118], [-4.981, -2.857, -14.098], [-5.978, 2.313, -14.119], [-0.963, 0.563, -14.1], [-6.86, -0.645, -13.832], [-3.117, 2.818, -13.814], [-8.878, 1.776, -13.867], [-5.066, 5.276, -13.819], [-4.005, 8.291, -13.818], [-8.015, -3.616, -13.806], [-1.977, 5.791, -13.69], [-8.274, 2.243, -12.02], [-5.804, 5.604, -11.952], [-7.938, -4.386, -11.998], [-6.223, -0.989, -11.977], [-2.05, -1.422, -11.959], [-3.741, 2.408, -11.92], [-1.998, 5.777, -11.783], [-4.013, -0.009, -11.304], [-0.134, 0.11, -11.238], [-6.038, 3.281, -11.214], [-5.839, -3.399, -11.213], [-8.13, 0.066, -10.922], [-1.864, 3.532, -10.895], [-3.988, 6.83, -10.902], [-4.011, -0.002, -8.755], [-0.007, 0.028, -8.724], [-6.038, 3.446, -8.707], [-5.984, -3.475, -8.709], [-8.031, 0.017, -8.514], [-4.016, 6.934, -8.496], [-1.98, 3.473, -8.493], [-8.026, 4.636, -7.831], [-5.985, 1.156, -7.795], [-2.016, 1.125, -7.798], [-4.027, -2.29, -7.795], [-2.013, 8.158, -7.775], [-7.976, -2.324, -7.771], [-4.043, 4.596, -7.773], [-8.027, -2.317, -5.325], [-2.007, 8.11, -5.325], [-6.02, 1.158, -5.325], [-8.027, 4.634, -5.325], [-2.007, 1.158, -5.325], [-4.013, 4.634, -5.325], [-4.013, -2.317, -5.325], [-6.02, -1.158, -4.506], [-8.027, 2.317, -4.506], [-4.013, 2.317, -4.506], [-6.02, 5.793, -4.506], [-8.027, -4.634, -4.506], [-2.007, 5.793, -4.506], [-2.007, -1.158, -4.506], [-6.02, -1.158, -2.048], [-8.027, 2.317, -2.048], [-4.013, 2.317, -2.048], [-6.02, 5.793, -2.048], [-8.027, -4.634, -2.048], [-2.007, 5.793, -2.048], [-2.007, -1.158, -2.048], [-4.013, 0.0, -1.229], [-6.02, 3.476, -1.229], [-2.007, 3.476, -1.229], [-4.013, 6.951, -1.229], [-6.02, -3.476, -1.229], [-8.027, 0.0, -1.229], [-2.007, 10.427, -1.229], [-4.013, 0.0, 1.229], [-6.02, 3.476, 1.229], [-2.007, 3.476, 1.229], [-4.013, 6.951, 1.229], [-6.02, -3.476, 1.229], [-8.027, 0.0, 1.229], [0.0, 0.0, 1.229], [-2.007, 1.158, 2.048], [-4.013, 4.634, 2.048], [-8.027, -2.317, 2.048], [-2.007, 8.11, 2.048], [-4.013, -2.317, 2.048], [-6.02, 1.158, 2.048], [-8.027, 4.634, 2.048], [-2.007, 1.158, 4.506], [-4.013, 4.634, 4.506], [-8.027, -2.317, 4.506], [-2.007, 8.11, 4.506], [-4.013, -2.317, 4.506], [-6.02, 1.158, 4.506], [-8.027, 4.634, 4.506], [-8.027, -4.634, 5.325], [-2.007, 5.793, 5.325], [-6.02, -1.158, 5.325], [-8.027, 2.317, 5.325], [-2.007, -1.158, 5.325], [-4.013, 2.317, 5.325], [-6.02, 5.793, 5.325], [-2.004, -1.205, 7.773], [-4.064, 2.324, 7.77], [-8.0, -4.6, 7.772], [-1.999, 5.827, 7.798], [-6.056, -1.157, 7.794], [-8.015, 2.29, 7.794], [-6.021, 5.79, 7.831], [-2.033, 3.478, 8.493], [-10.033, 3.489, 8.497], [-4.011, -0.018, 8.514], [-4.007, 6.924, 8.723], [-6.005, -3.447, 8.703], [-6.056, 3.472, 8.709], [-8.03, 0.002, 8.756], [-2.145, 3.42, 10.895], [-8.05, -6.828, 10.9], [-3.907, -0.065, 10.922], [-3.878, 6.846, 11.23], [-5.999, -3.28, 11.202], [-6.194, 3.401, 11.207], [-8.029, 0.016, 11.301], [-2.012, 1.174, 11.781], [-1.963, 8.378, 11.959], [-5.818, 0.99, 11.971], [-8.292, -2.399, 11.907], [-3.767, -2.244, 12.012], [-4.098, 4.39, 11.991], [-8.236, 4.825, 11.939], [-2.038, 1.157, 13.69], [-3.157, -1.773, 13.858], [-6.966, -5.269, 13.816], [-4.025, 3.613, 13.808], [-2.015, 9.09, 13.821], [-5.177, 0.643, 13.828], [-0.893, 4.14, 13.809], [-3.048, 6.391, 14.099], [-7.056, 2.854, 14.099], [-6.061, -2.317, 14.124], [-6.047, 5.817, 14.122], [-8.062, 0.001, 14.132], [-8.424, 1.76, 15.094], [-6.368, -0.574, 15.017], [-1.412, 5.78, 14.915], [-3.354, 0.094, 14.908], [-2.391, 2.837, 14.994], [-0.445, 0.514, 14.994], [-5.267, 2.399, 15.002], [-3.472, 8.17, 14.951], [-7.379, -3.577, 14.884], [-4.394, -2.919, 15.185], [-7.327, 4.59, 14.95], [-4.394, 5.197, 15.166], [-8.734, 3.564, 16.268], [-4.686, -1.047, 16.273], [-2.606, 4.631, 16.279], [-1.742, 7.442, 16.436], [-3.744, 1.668, 16.44], [-1.851, -0.631, 16.379], [-7.795, -1.81, 16.386], [-6.636, 1.203, 16.323], [-0.622, 2.341, 16.264], [-5.847, 3.998, 16.438], [-5.79, -4.126, 16.439], [-4.628, 7.004, 16.369], [-5.968, 5.808, 17.621], [-5.158, 0.449, 17.719], [-6.033, -2.234, 17.583], [-7.16, -5.35, 17.682], [-2.063, 9.324, 17.52], [-7.251, 2.786, 17.648], [-7.956, 0.021, 17.646], [-1.163, 3.943, 17.65], [-1.949, 1.163, 17.53], [-3.239, -1.821, 17.65], [-3.115, 6.229, 17.69], [-4.032, 3.518, 17.52], [-4.486, 5.032, 19.075], [-3.315, 0.002, 18.836], [-4.577, -3.046, 19.009], [-7.356, 4.621, 18.851], [-8.638, 1.613, 18.996], [-5.424, 2.348, 18.76], [-6.505, -0.746, 19.117], [-7.401, -3.462, 18.771], [-0.498, 0.419, 19.077], [-3.416, 8.119, 18.746], [-1.311, 5.768, 18.836], [-2.568, 2.75, 18.977], [-5.977, -4.23, 20.243], [-6.797, 1.144, 20.117], [-7.903, -1.954, 20.304], [-0.765, 2.305, 20.125], [-1.871, -0.806, 20.296], [-8.705, 3.416, 20.194], [-1.97, 7.35, 20.233], [-2.671, 4.575, 20.188], [-3.963, 1.558, 20.224], [-4.683, -1.222, 20.177], [-4.768, 6.931, 20.12], [-5.872, 3.833, 20.308], [-6.167, 5.728, 21.307], [-5.315, 0.356, 21.571], [-6.086, -2.404, 21.41], [-7.348, -5.452, 21.584], [-2.075, 9.178, 21.445], [-7.25, 2.63, 21.665], [-8.186, -0.051, 21.351], [-1.228, 3.808, 21.679], [-2.141, 1.084, 21.347], [-3.264, -1.984, 21.656], [-3.332, 6.16, 21.588], [-4.031, 3.363, 21.428], [-7.421, -3.633, 22.77], [-8.638, 1.455, 22.905], [-1.528, 5.694, 22.729], [-2.578, 2.6, 22.904], [-3.502, -0.097, 22.742], [-0.688, 0.333, 22.888], [-3.477, 7.983, 22.772], [-4.715, 4.954, 22.773], [-5.416, 2.188, 22.77], [-6.7, -0.836, 22.797], [-4.63, -3.217, 22.836], [-7.512, 4.526, 22.703]]}, "structure_relaxed_in_r2scan": {"lattice_angstrom": [[-2.007, 10.427, 0.0], [-8.027, -6.951, 0.0], [-0.642, 4.909, 40.3]], "species": ["N", "N", "N", "N", "N", "N", "N", "N", "N", "N", "N", "N", "Ta", "Ta", "Ta", "Ta", "Ta", "Ta", "Ta", "Ta", "Ta", "Ta", "Ta", "Ta", "N", "N", "N", "N", "N", "N", "N", "N", "N", "N", "N", "N", "Ge", "Ge", "Ge", "Ge", "Ge", "Ge", "Ge", "Ge", "Ge", "Ge", "Ge", "Ge", "Ge", "Ge", "Ge", "Ge", "Ge", "Ge", "Ge", "Ge", "Ge", "Ge", "Ge", "Ge", "Ge", "Ge", "Ge", "Ge", "Ge", "Ge", "Ge", "Ge", "Ge", "Ge", "Ge", "Ge", "Ge", "Ge", "Ge", "Ge", "Ge", "Ge", "Ge", "Ge", "Ge", "Ge", "Ge", "Ge", "Ge", "Ge", "Ge", "Ge", "Ge", "Ge", "Ge", "Ge", "Ge", "Ge", "Ge", "Ge", "Ge", "Ge", "Ge", "Ge", "Ge", "Ge", "Ge", "Ge", "Ge", "Ge", "Ge", "Ge", "Ge", "Ge", "Ge", "Ge", "Ge", "Ge", "Ge", "Ge", "Ge", "Ge", "Ge", "Ge", "Ge", "Ge", "Ge", "Ge", "Ge", "Ge", "Ge", "Ge", "Ge", "Ge", "Ge", "Ge", "Ge", "Ge", "Ge", "Ge", "Ge", "Ge", "Ge", "Ge", "Ge", "Ge", "Ge", "Ge", "Ge", "Ge", "Ge", "Ge", "N", "N", "N", "N", "N", "N", "N", "N", "N", "N", "N", "N", "Ta", "Ta", "Ta", "Ta", "Ta", "Ta", "Ta", "Ta", "Ta", "Ta", "Ta", "Ta", "N", "N", "N", "N", "N", "N", "N", "N", "N", "N", "N", "N", "Ta", "Ta", "Ta", "Ta", "Ta", "Ta", "Ta", "Ta", "Ta", "Ta", "Ta", "Ta", "N", "N", "N", "N", "N", "N", "N", "N", "N", "N", "N", "N", "Ta", "Ta", "Ta", "Ta", "Ta", "Ta", "Ta", "Ta", "Ta", "Ta", "Ta", "Ta", "N", "N", "N", "N", "N", "N", "N", "N", "N", "N", "N", "N", "Ta", "Ta", "Ta", "Ta", "Ta", "Ta", "Ta", "Ta", "Ta", "Ta", "Ta", "Ta"], "cartesian_positions_angstrom": [[-6.262, -3.948, -16.328], [-9.476, 3.372, -16.25], [-6.21, 4.147, -16.296], [-2.265, 7.609, -16.331], [-8.294, -1.659, -16.388], [-4.301, 1.776, -16.324], [-2.316, -0.508, -16.331], [-5.426, -1.16, -16.165], [-5.341, 6.89, -16.127], [-1.473, 2.36, -16.163], [-3.328, 4.584, -16.098], [-7.377, 1.073, -16.171], [-7.683, -5.27, -15.14], [-7.672, 2.992, -15.109], [-6.805, 5.886, -14.873], [-6.856, -2.331, -14.885], [-2.518, 9.149, -14.806], [-4.731, 3.656, -14.804], [-1.578, 4.139, -14.828], [-3.597, 6.496, -14.89], [-8.694, -0.138, -14.87], [-3.683, -1.737, -15.002], [-5.698, 0.618, -14.908], [-2.617, 1.181, -14.852], [-4.006, 0.038, -14.025], [-8.015, 4.644, -13.98], [-4.996, -2.83, -13.96], [-5.983, 2.342, -14.016], [-1.005, 0.541, -14.006], [-6.847, -0.634, -13.705], [-3.152, 2.831, -13.744], [-8.864, 1.787, -13.765], [-5.107, 5.324, -13.723], [-4.038, 8.322, -13.733], [-8.037, -3.638, -13.741], [-2.058, 5.788, -13.614], [-8.249, 2.23, -11.95], [-5.831, 5.63, -11.881], [-7.944, -4.43, -11.948], [-6.199, -1.013, -11.893], [-2.058, -1.39, -11.899], [-3.772, 2.424, -11.891], [-2.022, 5.784, -11.714], [-4.014, 0.012, -11.325], [-0.12, 0.086, -11.213], [-6.04, 3.303, -11.204], [-5.858, -3.417, -11.194], [-8.121, 0.038, -10.897], [-1.878, 3.523, -10.892], [-3.998, 6.856, -10.872], [-4.018, 0.004, -8.753], [-0.021, 0.037, -8.694], [-6.046, 3.437, -8.687], [-5.984, -3.472, -8.685], [-8.05, 0.02, -8.488], [-4.027, 6.936, -8.467], [-1.986, 3.476, -8.484], [-8.028, 4.634, -7.826], [-5.99, 1.149, -7.79], [-2.027, 1.126, -7.791], [-4.031, -2.282, -7.787], [-2.024, 8.16, -7.765], [-7.98, -2.324, -7.768], [-4.046, 4.593, -7.771], [-8.027, -2.317, -5.325], [-2.007, 8.11, -5.325], [-6.02, 1.158, -5.325], [-8.027, 4.634, -5.325], [-2.007, 1.158, -5.325], [-4.013, 4.634, -5.325], [-4.013, -2.317, -5.325], [-6.02, -1.158, -4.506], [-8.027, 2.317, -4.506], [-4.013, 2.317, -4.506], [-6.02, 5.793, -4.506], [-8.027, -4.634, -4.506], [-2.007, 5.793, -4.506], [-2.007, -1.158, -4.506], [-6.02, -1.158, -2.048], [-8.027, 2.317, -2.048], [-4.013, 2.317, -2.048], [-6.02, 5.793, -2.048], [-8.027, -4.634, -2.048], [-2.007, 5.793, -2.048], [-2.007, -1.158, -2.048], [-4.013, 0.0, -1.229], [-6.02, 3.476, -1.229], [-2.007, 3.476, -1.229], [-4.013, 6.951, -1.229], [-6.02, -3.476, -1.229], [-8.027, 0.0, -1.229], [-2.007, 10.427, -1.229], [-4.013, 0.0, 1.229], [-6.02, 3.476, 1.229], [-2.007, 3.476, 1.229], [-4.013, 6.951, 1.229], [-6.02, -3.476, 1.229], [-8.027, 0.0, 1.229], [0.0, 0.0, 1.229], [-2.007, 1.158, 2.048], [-4.013, 4.634, 2.048], [-8.027, -2.317, 2.048], [-2.007, 8.11, 2.048], [-4.013, -2.317, 2.048], [-6.02, 1.158, 2.048], [-8.027, 4.634, 2.048], [-2.007, 1.158, 4.506], [-4.013, 4.634, 4.506], [-8.027, -2.317, 4.506], [-2.007, 8.11, 4.506], [-4.013, -2.317, 4.506], [-6.02, 1.158, 4.506], [-8.027, 4.634, 4.506], [-8.027, -4.634, 5.325], [-2.007, 5.793, 5.325], [-6.02, -1.158, 5.325], [-8.027, 2.317, 5.325], [-2.007, -1.158, 5.325], [-4.013, 2.317, 5.325], [-6.02, 5.793, 5.325], [-1.992, -1.206, 7.767], [-4.059, 2.323, 7.77], [-7.998, -4.596, 7.773], [-1.991, 5.823, 7.794], [-6.052, -1.152, 7.794], [-8.01, 2.283, 7.79], [-6.021, 5.792, 7.828], [-2.029, 3.475, 8.485], [-10.021, 3.49, 8.467], [-3.994, -0.02, 8.488], [-3.997, 6.916, 8.694], [-5.998, -3.44, 8.689], [-6.055, 3.471, 8.684], [-8.026, -0.006, 8.749], [-2.141, 3.428, 10.892], [-8.046, -6.859, 10.871], [-3.926, -0.04, 10.897], [-3.897, 6.865, 11.212], [-6.008, -3.304, 11.206], [-6.186, 3.415, 11.194], [-8.033, -0.013, 11.322], [-1.996, 1.164, 11.713], [-1.96, 8.34, 11.898], [-5.85, 1.01, 11.892], [-8.275, -2.423, 11.89], [-3.797, -2.233, 11.948], [-4.102, 4.43, 11.947], [-8.22, 4.795, 11.88], [-1.962, 1.16, 13.614], [-3.185, -1.789, 13.764], [-6.942, -5.325, 13.722], [-4.011, 3.636, 13.739], [-1.99, 9.053, 13.732], [-5.201, 0.631, 13.703], [-0.869, 4.118, 13.744], [-3.017, 6.408, 14.005], [-7.053, 2.825, 13.958], [-6.065, -2.344, 14.015], [-6.041, 5.78, 13.979], [-8.043, -0.041, 14.024], [-8.368, 1.733, 15.003], [-6.351, -0.621, 14.907], [-1.406, 5.768, 14.852], [-3.356, 0.136, 14.869], [-2.445, 2.809, 14.827], [-0.423, 0.453, 14.89], [-5.191, 2.327, 14.884], [-3.511, 8.226, 14.805], [-7.318, -3.658, 14.802], [-4.376, -2.995, 15.107], [-7.25, 4.534, 14.868], [-4.366, 5.266, 15.139], [-8.712, 3.536, 16.127], [-4.672, -1.076, 16.17], [-2.548, 4.588, 16.163], [-1.706, 7.456, 16.33], [-3.755, 1.656, 16.388], [-1.757, -0.66, 16.329], [-7.747, -1.779, 16.323], [-6.623, 1.158, 16.164], [-0.695, 2.365, 16.097], [-5.788, 3.947, 16.327], [-5.837, -4.149, 16.295], [-4.579, 7.052, 16.248], [-6.032, 5.845, 17.468], [-5.215, 0.424, 17.617], [-5.985, -2.254, 17.552], [-7.235, -5.396, 17.519], [-1.932, 9.296, 17.536], [-7.245, 2.732, 17.526], [-7.92, 0.05, 17.598], [-1.155, 3.969, 17.636], [-1.924, 1.177, 17.467], [-3.207, -1.86, 17.57], [-3.107, 6.245, 17.573], [-3.968, 3.522, 17.454], [-4.539, 5.056, 18.922], [-3.362, -0.033, 18.69], [-4.522, -3.088, 18.985], [-7.417, 4.605, 18.695], [-8.565, 1.571, 19.032], [-5.404, 2.313, 18.678], [-6.53, -0.779, 19.059], [-7.379, -3.529, 18.689], [-0.525, 0.385, 18.997], [-3.39, 8.079, 18.723], [-1.366, 5.833, 18.758], [-2.532, 2.674, 18.93], [-5.993, -4.272, 20.167], [-6.717, 1.115, 20.155], [-7.988, -1.976, 20.17], [-0.698, 2.248, 20.104], [-1.961, -0.818, 20.194], [-8.712, 3.45, 20.164], [-1.966, 7.34, 20.26], [-2.698, 4.517, 20.038], [-3.98, 1.456, 20.135], [-4.692, -1.25, 20.132], [-4.704, 6.882, 20.127], [-5.976, 3.791, 20.144], [-6.161, 5.686, 21.24], [-5.274, 0.301, 21.604], [-6.163, -2.434, 21.315], [-7.323, -5.488, 21.609], [-2.134, 9.184, 21.368], [-7.288, 2.593, 21.622], [-8.152, -0.151, 21.377], [-1.275, 3.779, 21.575], [-2.133, 1.045, 21.301], [-3.304, -1.992, 21.61], [-3.299, 6.024, 21.541], [-4.126, 3.335, 21.266], [-7.478, -3.661, 22.728], [-8.723, 1.384, 22.844], [-1.559, 5.612, 22.726], [-2.734, 2.562, 22.762], [-3.45, -0.123, 22.779], [-0.734, 0.253, 22.831], [-3.508, 7.888, 22.664], [-4.771, 4.856, 22.701], [-5.446, 2.173, 22.773], [-6.657, -0.938, 22.832], [-4.698, -3.265, 22.748], [-7.476, 4.482, 22.682]]}}, {"contact_face": "(111)", "contact_strains_percent": [-2.4, -2.4], "area_angstrom2": 55.8, "formula": "Ge64N35Ta32", "electron_barrier_eV": 0.66, "hole_barrier_eV": -0.01, "interface_energy_J_per_m2": 0.77, "k_mesh": [4, 4, 1], "largest_force_eV_per_angstrom": 0.134, "relaxation_settled": true, "thickest_mixed_layer_angstrom": 0.0, "contact_atoms": 67, "contact_atoms_over_3.6_angstrom_from_the_semiconductors": 53, "structure_from_the_learned_potential": {"lattice_angstrom": [[8.027, 0.0, 0.0], [-4.013, 6.951, 0.0], [0.472, 0.707, 40.421]], "species": ["Ta", "Ta", "Ta", "Ta", "Ta", "Ta", "Ta", "N", "N", "N", "N", "N", "N", "N", "Ta", "Ta", "Ge", "Ge", "Ge", "Ge", "Ge", "Ge", "Ge", "Ge", "Ge", "Ge", "Ge", "Ge", "Ge", "Ge", "Ge", "Ge", "Ge", "Ge", "Ge", "Ge", "Ge", "Ge", "Ge", "Ge", "Ge", "Ge", "Ge", "Ge", "Ge", "Ge", "Ge", "Ge", "Ge", "Ge", "Ge", "Ge", "Ge", "Ge", "Ge", "Ge", "Ge", "Ge", "Ge", "Ge", "Ge", "Ge", "Ge", "Ge", "Ge", "Ge", "Ge", "Ge", "Ge", "Ge", "Ge", "Ge", "Ge", "Ge", "Ge", "Ge", "Ge", "Ge", "Ge", "Ge", "Ta", "Ta", "N", "N", "N", "N", "N", "N", "N", "Ta", "Ta", "Ta", "Ta", "Ta", "Ta", "Ta", "N", "N", "N", "N", "N", "N", "N", "Ta", "Ta", "Ta", "Ta", "Ta", "Ta", "Ta", "N", "N", "N", "N", "N", "N", "N", "Ta", "Ta", "Ta", "Ta", "Ta", "Ta", "Ta", "N", "N", "N", "N", "N", "N", "N"], "cartesian_positions_angstrom": [[0.912, 2.128, -16.307], [1.475, 5.081, -16.343], [4.174, 5.916, -16.271], [3.685, 3.012, -16.206], [3.135, 0.216, -16.231], [6.087, 1.054, -16.061], [-1.367, 4.117, -16.003], [0.851, 6.755, -15.276], [5.461, 2.767, -15.24], [-2.024, 5.772, -15.089], [-0.254, 0.722, -15.033], [3.162, 4.711, -15.003], [0.327, 3.815, -14.992], [2.618, 1.758, -14.87], [1.376, 0.436, -13.961], [2.01, 3.497, -13.894], [1.923, 5.658, -12.04], [3.923, 2.401, -12.003], [0.206, 2.247, -11.943], [-2.021, 5.772, -11.895], [-1.942, 3.393, -11.302], [4.007, 0.04, -11.187], [3.926, 6.848, -11.12], [2.03, 3.486, -10.81], [-1.978, 3.463, -8.754], [4.034, 0.018, -8.687], [3.992, 6.946, -8.637], [2.007, 3.478, -8.406], [6.017, 1.179, -7.799], [4.07, 4.631, -7.79], [-0.034, 4.665, -7.788], [2.012, 1.115, -7.783], [2.007, 1.158, -5.325], [0.0, 4.634, -5.325], [6.02, 1.158, -5.325], [4.013, 4.634, -5.325], [4.013, 2.317, -4.506], [2.007, 5.793, -4.506], [0.0, 2.317, -4.506], [-2.007, 5.793, -4.506], [4.013, 2.317, -2.048], [2.007, 5.793, -2.048], [0.0, 2.317, -2.048], [-2.007, 5.793, -2.048], [-2.007, 3.476, -1.229], [-4.013, 6.951, -1.229], [2.007, 3.476, -1.229], [0.0, 6.951, -1.229], [6.02, 3.476, 1.229], [4.013, 6.951, 1.229], [2.007, 3.476, 1.229], [0.0, 6.951, 1.229], [0.0, 4.634, 2.048], [2.007, 1.158, 2.048], [4.013, 4.634, 2.048], [6.02, 1.158, 2.048], [0.0, 4.634, 4.506], [2.007, 1.158, 4.506], [4.013, 4.634, 4.506], [6.02, 1.158, 4.506], [2.007, 5.793, 5.325], [4.013, 2.317, 5.325], [-2.007, 5.793, 5.325], [0.0, 2.317, 5.325], [3.972, 2.298, 7.783], [-2.008, 5.844, 7.788], [0.019, 2.274, 7.792], [2.016, 5.813, 7.799], [-2.012, 3.483, 8.407], [1.986, 3.498, 8.636], [4.029, -0.002, 8.678], [4.006, 6.93, 8.756], [-2.012, 3.474, 10.812], [1.854, 3.516, 11.118], [4.016, 0.039, 11.17], [3.951, 6.874, 11.302], [1.963, 1.175, 11.892], [4.032, 4.446, 11.942], [6.012, 1.289, 12.01], [-0.182, 4.658, 12.037], [-2.014, 3.503, 13.882], [3.038, 2.508, 13.957], [4.798, 2.14, 14.898], [-2.583, 5.116, 14.981], [-0.374, 3.09, 14.995], [2.512, 4.098, 15.002], [1.966, 1.147, 15.087], [7.115, 0.128, 15.231], [0.242, 6.138, 15.302], [-3.154, 6.722, 16.05], [1.99, 5.666, 16.11], [3.74, 0.883, 16.217], [6.433, 1.777, 16.185], [1.214, 2.849, 16.224], [-0.88, 4.783, 16.232], [4.271, 3.803, 16.358], [5.4, 0.479, 17.685], [0.18, 1.457, 17.48], [6.09, 3.487, 17.579], [3.612, 5.537, 17.546], [2.99, 2.398, 17.553], [0.806, 4.478, 17.698], [-1.496, 6.479, 17.634], [-0.328, 3.006, 18.966], [2.644, 4.068, 18.85], [0.209, 6.127, 19.013], [1.806, 1.197, 18.969], [-2.762, 5.048, 18.857], [7.209, 0.24, 18.942], [4.794, 2.308, 18.824], [6.371, 1.754, 20.244], [1.416, 2.974, 20.265], [-0.97, 4.774, 20.092], [-3.182, 6.655, 20.285], [4.2, 3.805, 20.417], [2.016, 5.772, 20.089], [3.66, 0.902, 20.072], [0.738, 4.621, 21.516], [3.56, 5.533, 21.611], [5.268, 0.385, 21.512], [3.022, 2.326, 21.551], [-1.398, 6.451, 21.492], [0.218, 1.508, 21.404], [6.074, 3.483, 21.473], [-0.316, 3.165, 22.828], [2.488, 4.068, 22.723], [0.113, 6.145, 22.997], [1.799, 1.045, 22.837], [-2.659, 5.066, 22.786], [7.039, 0.332, 22.8], [4.858, 2.17, 22.767]]}, "structure_relaxed_in_r2scan": {"lattice_angstrom": [[8.027, 0.0, 0.0], [-4.013, 6.951, 0.0], [0.552, 0.684, 40.395]], "species": ["Ta", "Ta", "Ta", "Ta", "Ta", "Ta", "Ta", "N", "N", "N", "N", "N", "N", "N", "Ta", "Ta", "Ge", "Ge", "Ge", "Ge", "Ge", "Ge", "Ge", "Ge", "Ge", "Ge", "Ge", "Ge", "Ge", "Ge", "Ge", "Ge", "Ge", "Ge", "Ge", "Ge", "Ge", "Ge", "Ge", "Ge", "Ge", "Ge", "Ge", "Ge", "Ge", "Ge", "Ge", "Ge", "Ge", "Ge", "Ge", "Ge", "Ge", "Ge", "Ge", "Ge", "Ge", "Ge", "Ge", "Ge", "Ge", "Ge", "Ge", "Ge", "Ge", "Ge", "Ge", "Ge", "Ge", "Ge", "Ge", "Ge", "Ge", "Ge", "Ge", "Ge", "Ge", "Ge", "Ge", "Ge", "Ta", "Ta", "N", "N", "N", "N", "N", "N", "N", "Ta", "Ta", "Ta", "Ta", "Ta", "Ta", "Ta", "N", "N", "N", "N", "N", "N", "N", "Ta", "Ta", "Ta", "Ta", "Ta", "Ta", "Ta", "N", "N", "N", "N", "N", "N", "N", "Ta", "Ta", "Ta", "Ta", "Ta", "Ta", "Ta", "N", "N", "N", "N", "N", "N", "N"], "cartesian_positions_angstrom": [[0.983, 2.111, -16.253], [1.523, 5.124, -16.308], [4.162, 5.909, -16.246], [3.691, 2.949, -16.218], [3.152, 0.207, -16.221], [6.185, 1.024, -16.065], [-1.302, 4.12, -15.94], [0.863, 6.778, -15.275], [5.487, 2.753, -15.305], [-1.998, 5.773, -15.096], [-0.219, 0.734, -14.99], [3.224, 4.669, -14.999], [0.351, 3.812, -14.951], [2.703, 1.724, -14.804], [1.416, 0.422, -13.933], [2.056, 3.472, -13.893], [1.997, 5.647, -12.032], [3.949, 2.374, -11.96], [0.26, 2.216, -11.948], [-1.956, 5.745, -11.9], [-1.911, 3.379, -11.284], [4.056, 0.013, -11.159], [4.008, 6.812, -11.081], [2.083, 3.48, -10.804], [-1.953, 3.445, -8.745], [4.056, 0.004, -8.668], [4.01, 6.931, -8.599], [2.001, 3.47, -8.397], [6.03, 1.17, -7.802], [4.077, 4.606, -7.804], [-0.032, 4.662, -7.787], [2.028, 1.112, -7.794], [2.007, 1.158, -5.325], [0.0, 4.634, -5.325], [6.02, 1.158, -5.325], [4.013, 4.634, -5.325], [4.013, 2.317, -4.506], [2.007, 5.793, -4.506], [0.0, 2.317, -4.506], [-2.007, 5.793, -4.506], [4.013, 2.317, -2.048], [2.007, 5.793, -2.048], [0.0, 2.317, -2.048], [-2.007, 5.793, -2.048], [-2.007, 3.476, -1.229], [-4.013, 6.951, -1.229], [2.007, 3.476, -1.229], [0.0, 6.951, -1.229], [6.02, 3.476, 1.229], [4.013, 6.951, 1.229], [2.007, 3.476, 1.229], [0.0, 6.951, 1.229], [0.0, 4.634, 2.048], [2.007, 1.158, 2.048], [4.013, 4.634, 2.048], [6.02, 1.158, 2.048], [0.0, 4.634, 4.506], [2.007, 1.158, 4.506], [4.013, 4.634, 4.506], [6.02, 1.158, 4.506], [2.007, 5.793, 5.325], [4.013, 2.317, 5.325], [-2.007, 5.793, 5.325], [0.0, 2.317, 5.325], [3.976, 2.302, 7.795], [-2.023, 5.852, 7.791], [0.004, 2.265, 7.801], [2.006, 5.819, 7.799], [-2.016, 3.504, 8.406], [1.97, 3.505, 8.578], [4.013, -0.004, 8.662], [3.992, 6.921, 8.762], [-1.982, 3.407, 10.816], [1.861, 3.43, 11.045], [3.977, 0.011, 11.152], [3.932, 6.846, 11.312], [1.934, 1.144, 11.916], [4.029, 4.384, 11.924], [5.971, 1.252, 11.993], [-0.137, 4.617, 12.014], [-1.965, 3.524, 13.84], [3.11, 2.48, 13.948], [4.885, 2.091, 14.844], [-2.556, 5.102, 14.947], [-0.362, 3.059, 14.995], [2.585, 4.092, 14.946], [2.008, 1.149, 15.07], [7.168, 0.129, 15.235], [0.307, 6.158, 15.295], [-3.066, 6.712, 16.006], [2.05, 5.596, 16.108], [3.779, 0.896, 16.235], [6.468, 1.725, 16.162], [1.246, 2.866, 16.182], [-0.794, 4.809, 16.2], [4.313, 3.728, 16.287], [5.441, 0.502, 17.652], [0.218, 1.463, 17.479], [6.139, 3.504, 17.512], [3.706, 5.541, 17.479], [3.012, 2.421, 17.567], [0.894, 4.494, 17.665], [-1.448, 6.466, 17.588], [-0.285, 3.043, 18.936], [2.767, 4.105, 18.849], [0.307, 6.119, 18.979], [1.829, 1.127, 18.953], [-2.73, 5.046, 18.834], [7.272, 0.253, 18.976], [4.865, 2.355, 18.863], [6.46, 1.773, 20.254], [1.481, 2.967, 20.143], [-0.927, 4.818, 20.023], [-3.146, 6.602, 20.332], [4.262, 3.848, 20.414], [2.067, 5.758, 20.091], [3.736, 0.868, 19.998], [0.762, 4.578, 21.452], [3.559, 5.529, 21.664], [5.31, 0.382, 21.495], [3.088, 2.311, 21.432], [-1.321, 6.446, 21.479], [0.34, 1.514, 21.377], [6.109, 3.523, 21.43], [-0.279, 3.149, 22.803], [2.527, 4.03, 22.733], [0.193, 6.072, 23.001], [1.902, 1.069, 22.832], [-2.621, 5.071, 22.767], [7.137, 0.363, 22.759], [4.906, 2.152, 22.732]]}}, {"contact_face": "(111)", "contact_strains_percent": [-2.4, -2.4], "area_angstrom2": 55.8, "formula": "Ge64N35Ta32", "electron_barrier_eV": 0.69, "hole_barrier_eV": -0.04, "interface_energy_J_per_m2": 0.81, "k_mesh": [4, 4, 1], "largest_force_eV_per_angstrom": 0.139, "relaxation_settled": true, "thickest_mixed_layer_angstrom": 0.0, "contact_atoms": 67, "contact_atoms_over_3.6_angstrom_from_the_semiconductors": 52, "structure_from_the_learned_potential": {"lattice_angstrom": [[8.027, 0.0, 0.0], [-4.013, 6.951, 0.0], [-1.693, -0.666, 40.578]], "species": ["Ta", "Ta", "Ta", "Ta", "Ta", "Ta", "Ta", "N", "N", "N", "N", "N", "N", "N", "Ta", "Ta", "Ge", "Ge", "Ge", "Ge", "Ge", "Ge", "Ge", "Ge", "Ge", "Ge", "Ge", "Ge", "Ge", "Ge", "Ge", "Ge", "Ge", "Ge", "Ge", "Ge", "Ge", "Ge", "Ge", "Ge", "Ge", "Ge", "Ge", "Ge", "Ge", "Ge", "Ge", "Ge", "Ge", "Ge", "Ge", "Ge", "Ge", "Ge", "Ge", "Ge", "Ge", "Ge", "Ge", "Ge", "Ge", "Ge", "Ge", "Ge", "Ge", "Ge", "Ge", "Ge", "Ge", "Ge", "Ge", "Ge", "Ge", "Ge", "Ge", "Ge", "Ge", "Ge", "Ge", "Ge", "Ta", "Ta", "N", "N", "N", "N", "N", "N", "N", "Ta", "Ta", "Ta", "Ta", "Ta", "Ta", "Ta", "N", "N", "N", "N", "N", "N", "N", "Ta", "Ta", "Ta", "Ta", "Ta", "Ta", "Ta", "N", "N", "N", "N", "N", "N", "N", "Ta", "Ta", "Ta", "Ta", "Ta", "Ta", "Ta", "N", "N", "N", "N", "N", "N", "N"], "cartesian_positions_angstrom": [[0.576, 1.404, -16.415], [3.351, 2.375, -16.449], [5.492, 0.385, -16.323], [-1.31, 6.315, -16.255], [4.018, 5.37, -16.235], [-1.75, 3.262, -16.113], [1.16, 4.317, -16.147], [4.538, 3.694, -15.351], [-0.632, 4.668, -15.305], [2.237, 5.709, -15.121], [6.795, 1.629, -15.092], [3.908, 0.707, -15.112], [1.72, 2.731, -15.054], [-2.942, 6.668, -14.971], [2.278, 1.129, -14.023], [7.364, 0.086, -13.982], [3.968, 2.275, -12.109], [0.11, 2.102, -12.019], [-1.923, 5.957, -11.974], [2.076, 5.863, -11.872], [-1.947, 3.476, -11.441], [2.033, 3.474, -11.168], [4.094, 0.068, -10.997], [-3.922, 6.882, -10.844], [-2.001, 3.483, -8.827], [1.988, 3.483, -8.671], [0.015, 6.949, -8.559], [4.012, 6.94, -8.436], [-0.027, 4.612, -7.805], [4.027, 4.58, -7.802], [6.011, 1.213, -7.785], [2.026, 1.183, -7.769], [2.007, 1.158, -5.325], [0.0, 4.634, -5.325], [6.02, 1.158, -5.325], [4.013, 4.634, -5.325], [4.013, 2.317, -4.506], [2.007, 5.793, -4.506], [0.0, 2.317, -4.506], [-2.007, 5.793, -4.506], [4.013, 2.317, -2.048], [2.007, 5.793, -2.048], [0.0, 2.317, -2.048], [-2.007, 5.793, -2.048], [-2.007, 3.476, -1.229], [-4.013, 6.951, -1.229], [2.007, 3.476, -1.229], [0.0, 6.951, -1.229], [6.02, 3.476, 1.229], [4.013, 6.951, 1.229], [2.007, 3.476, 1.229], [0.0, 6.951, 1.229], [0.0, 4.634, 2.048], [2.007, 1.158, 2.048], [4.013, 4.634, 2.048], [6.02, 1.158, 2.048], [0.0, 4.634, 4.506], [2.007, 1.158, 4.506], [4.013, 4.634, 4.506], [6.02, 1.158, 4.506], [2.007, 5.793, 5.325], [4.013, 2.317, 5.325], [-2.007, 5.793, 5.325], [0.0, 2.317, 5.325], [0.022, 2.319, 7.766], [-1.971, 5.83, 7.783], [3.967, 2.282, 7.802], [1.965, 5.809, 7.805], [6.0, 3.476, 8.44], [4.012, 6.943, 8.546], [1.996, 3.499, 8.672], [-0.004, 6.954, 8.828], [6.003, 3.367, 10.847], [-3.926, 6.923, 10.979], [2.011, 3.467, 11.17], [0.009, 6.908, 11.441], [4.109, 4.624, 11.866], [6.192, 1.166, 11.967], [-0.143, 4.441, 12.036], [1.922, 1.188, 12.113], [-2.285, 4.1, 14.011], [0.065, 2.05, 14.028], [6.26, 2.38, 14.965], [1.168, 3.342, 15.073], [0.509, 0.427, 15.096], [-1.236, 5.357, 15.139], [4.03, 4.376, 15.128], [1.652, 6.359, 15.328], [3.421, 1.384, 15.401], [2.283, 4.652, 16.091], [-0.112, 6.641, 16.187], [4.649, 2.686, 16.299], [6.799, 0.821, 16.299], [-2.972, 5.882, 16.345], [1.659, 1.725, 16.456], [-0.576, 3.645, 16.414], [2.337, 0.06, 17.761], [3.306, 6.012, 17.59], [0.502, 5.024, 17.742], [-0.088, 2.025, 17.848], [5.127, 1.006, 17.756], [-2.355, 4.157, 17.582], [2.925, 3.144, 17.539], [1.249, 3.35, 18.959], [6.174, 2.53, 18.98], [3.396, 1.559, 18.98], [-1.296, 5.302, 19.064], [3.996, 4.374, 18.98], [0.506, 0.257, 18.961], [1.761, 6.265, 19.055], [1.597, 1.592, 20.261], [6.829, 0.86, 20.222], [-0.052, 6.751, 20.078], [-0.461, 3.645, 20.275], [4.531, 2.716, 20.448], [-2.984, 5.719, 20.459], [2.272, 4.623, 20.416], [0.469, 5.146, 21.585], [-2.239, 4.044, 21.55], [2.732, 2.919, 21.618], [2.402, 0.05, 21.626], [3.262, 6.114, 21.626], [-0.023, 2.027, 21.701], [5.115, 0.91, 21.602], [1.087, 3.506, 22.925], [6.199, 2.382, 22.904], [3.492, 1.426, 22.955], [-1.258, 5.287, 22.983], [3.956, 4.345, 22.817], [0.599, 0.27, 22.836], [1.606, 6.321, 23.044]]}, "structure_relaxed_in_r2scan": {"lattice_angstrom": [[8.027, 0.0, 0.0], [-4.013, 6.951, 0.0], [-2.077, -0.597, 40.462]], "species": ["Ta", "Ta", "Ta", "Ta", "Ta", "Ta", "Ta", "N", "N", "N", "N", "N", "N", "N", "Ta", "Ta", "Ge", "Ge", "Ge", "Ge", "Ge", "Ge", "Ge", "Ge", "Ge", "Ge", "Ge", "Ge", "Ge", "Ge", "Ge", "Ge", "Ge", "Ge", "Ge", "Ge", "Ge", "Ge", "Ge", "Ge", "Ge", "Ge", "Ge", "Ge", "Ge", "Ge", "Ge", "Ge", "Ge", "Ge", "Ge", "Ge", "Ge", "Ge", "Ge", "Ge", "Ge", "Ge", "Ge", "Ge", "Ge", "Ge", "Ge", "Ge", "Ge", "Ge", "Ge", "Ge", "Ge", "Ge", "Ge", "Ge", "Ge", "Ge", "Ge", "Ge", "Ge", "Ge", "Ge", "Ge", "Ta", "Ta", "N", "N", "N", "N", "N", "N", "N", "Ta", "Ta", "Ta", "Ta", "Ta", "Ta", "Ta", "N", "N", "N", "N", "N", "N", "N", "Ta", "Ta", "Ta", "Ta", "Ta", "Ta", "Ta", "N", "N", "N", "N", "N", "N", "N", "Ta", "Ta", "Ta", "Ta", "Ta", "Ta", "Ta", "N", "N", "N", "N", "N", "N", "N"], "cartesian_positions_angstrom": [[0.921, 1.233, -16.306], [3.743, 2.27, -16.393], [5.867, 0.252, -16.252], [-0.94, 6.179, -16.166], [4.401, 5.209, -16.179], [-1.282, 3.095, -16.049], [1.564, 4.12, -16.144], [4.959, 3.539, -15.318], [-0.232, 4.553, -15.262], [2.67, 5.608, -15.135], [7.161, 1.476, -14.999], [4.272, 0.585, -15.054], [2.098, 2.628, -14.973], [-2.569, 6.491, -14.914], [2.641, 1.036, -13.969], [7.788, -0.04, -13.84], [4.088, 2.29, -12.057], [0.214, 2.104, -12.03], [-2.034, 5.943, -11.871], [2.086, 5.793, -11.948], [-1.861, 3.458, -11.384], [2.13, 3.438, -11.121], [4.105, 0.041, -11.033], [-4.026, 6.908, -10.798], [-1.958, 3.469, -8.801], [2.026, 3.477, -8.642], [0.028, 6.919, -8.575], [4.011, 6.944, -8.386], [0.004, 4.601, -7.808], [4.061, 4.578, -7.807], [6.0, 1.203, -7.786], [2.045, 1.171, -7.783], [2.007, 1.158, -5.325], [0.0, 4.634, -5.325], [6.02, 1.158, -5.325], [4.013, 4.634, -5.325], [4.013, 2.317, -4.506], [2.007, 5.793, -4.506], [0.0, 2.317, -4.506], [-2.007, 5.793, -4.506], [4.013, 2.317, -2.048], [2.007, 5.793, -2.048], [0.0, 2.317, -2.048], [-2.007, 5.793, -2.048], [-2.007, 3.476, -1.229], [-4.013, 6.951, -1.229], [2.007, 3.476, -1.229], [0.0, 6.951, -1.229], [6.02, 3.476, 1.229], [4.013, 6.951, 1.229], [2.007, 3.476, 1.229], [0.0, 6.951, 1.229], [0.0, 4.634, 2.048], [2.007, 1.158, 2.048], [4.013, 4.634, 2.048], [6.02, 1.158, 2.048], [0.0, 4.634, 4.506], [2.007, 1.158, 4.506], [4.013, 4.634, 4.506], [6.02, 1.158, 4.506], [2.007, 5.793, 5.325], [4.013, 2.317, 5.325], [-2.007, 5.793, 5.325], [0.0, 2.317, 5.325], [0.013, 2.32, 7.779], [-1.964, 5.829, 7.782], [3.96, 2.296, 7.812], [1.962, 5.814, 7.809], [5.99, 3.488, 8.44], [4.012, 6.937, 8.513], [1.979, 3.513, 8.661], [-0.005, 6.968, 8.804], [6.026, 3.375, 10.861], [-3.918, 6.9, 10.944], [1.985, 3.477, 11.16], [-0.011, 6.958, 11.399], [4.09, 4.621, 11.85], [6.2, 1.151, 11.918], [-0.144, 4.518, 12.042], [1.892, 1.201, 12.086], [-2.29, 4.133, 13.951], [0.038, 2.053, 13.993], [6.203, 2.353, 14.842], [1.171, 3.345, 15.044], [0.466, 0.452, 15.083], [-1.242, 5.377, 15.078], [4.043, 4.406, 15.129], [1.676, 6.372, 15.327], [3.456, 1.408, 15.323], [2.254, 4.638, 16.018], [-0.154, 6.658, 16.148], [4.664, 2.726, 16.229], [6.742, 0.87, 16.256], [-2.943, 5.939, 16.335], [1.713, 1.671, 16.421], [-0.632, 3.647, 16.307], [2.474, -0.004, 17.715], [3.347, 6.072, 17.62], [0.59, 5.011, 17.621], [-0.098, 2.136, 17.717], [5.142, 1.057, 17.716], [-2.338, 4.168, 17.581], [2.921, 3.157, 17.455], [1.284, 3.404, 18.956], [6.201, 2.566, 19.015], [3.406, 1.593, 18.944], [-1.153, 5.242, 19.042], [3.947, 4.319, 18.972], [0.644, 0.435, 18.742], [1.752, 6.248, 19.038], [1.638, 1.623, 20.24], [6.937, 0.798, 20.094], [-0.018, 6.793, 20.051], [-0.436, 3.593, 20.35], [4.539, 2.674, 20.437], [-2.964, 5.796, 20.212], [2.289, 4.63, 20.444], [0.472, 5.16, 21.528], [-2.274, 4.109, 21.431], [2.744, 2.893, 21.632], [2.41, 0.01, 21.52], [3.334, 6.12, 21.571], [0.023, 1.954, 21.662], [5.246, 0.88, 21.519], [1.098, 3.483, 22.867], [6.232, 2.382, 22.847], [3.531, 1.357, 22.897], [-1.262, 5.242, 22.921], [3.979, 4.323, 22.791], [0.63, 0.204, 22.852], [1.608, 6.255, 22.992]]}}], "notes_on_the_results": {"notes": ["at this strain the contact's ideal crystal is unstable, and distorts in the cell as it does in the bulk; the interface energy is rough, since a thin film needn't distort just as that bulk does, and each 0.03 eV an atom between them is worth about 0.3 J/m², or 36% of the interface energy", "at hole barriers under 0.02 eV the Fermi level is inside r²SCAN's own valence band, whose holes may hold the barrier up", "the search could add or remove atoms at the chemical potentials given, as if from a reservoir, and the interface energy includes what that gained; had the two crystals been their only source, with pure elements left over, the same cells would give 1.43 J/m², or less if those elements reacted in turn"]}, "run_times": ["structure search with the learned potential PET-MAD, 3 runs (131 to 244 atoms): 386 to 650 s each on 16 vCPUs (Intel Xeon).", "r²SCAN relaxation in our DFT code (244 atoms): 1,434 s on 60 vCPUs (AMD EPYC).", "r²SCAN single point in our DFT code (244 atoms): 1,766 s on 60 vCPUs (AMD EPYC).", "r²SCAN relaxation in our DFT code, 2 runs (131 atoms): 363 to 655 s each on 16 vCPUs (Intel Xeon).", "r²SCAN single point in our DFT code, 2 runs (131 atoms): 136 to 147 s each on 16 vCPUs (AMD EPYC).", "relaxation of the strained bulk contact with the learned potential PET-MAD, 3 runs (2 atoms): 14 to 16 s each on 4 vCPUs (AMD EPYC).", "relaxations of a shaken bulk supercell with the learned potential PET-MAD, 3 runs (56 to 96 atoms): 62 to 64 s each on 16 vCPUs (AMD EPYC).", "r²SCAN relaxation of a bulk supercell of the contact in our DFT code, 3 runs (56 to 96 atoms): 295 to 400 s each on 16 vCPUs (AMD EPYC, Intel Xeon).", "r²SCAN single point of a bulk supercell of the contact in our DFT code, 6 runs (56 to 96 atoms): 72 to 344 s each on 16 vCPUs (Intel Xeon).", "r²SCAN single points of the bulk references in our DFT code (2 atoms): 4 s on 16 vCPUs (AMD EPYC)."]}